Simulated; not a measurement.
{"property": "charge levels of a point defect", "host": "zinc-blende InP", "formula": "InP", "space_group": "F-43m", "defect": "Be on a site of In", "symbol": "Be_In", "method": "The defects' values and the gaps are calculated by DFT, and not measured. The main ones are the hybrid HSE06's, with r²SCAN's beside them where those were obtained. The program is the DFT code, a plane-wave PAW code, at 420 eV, with one mean-value k-point in each supercell. In every functional the cell is held at r²SCAN's lattice, and the host's sites and the distances between them are r²SCAN's. At each charge r²SCAN relaxed many starts in the small cell (sites, bonds made or broken, spins and random moves), and the best of those in the main cell. HSE06 then relaxed the best few at the charges that might be stable, with further starts where a carrier might settle on one atom. In the main cell the lowest states' energies add r²SCAN's change from that k-point to a 2×2×2 mesh. Charged cells have Kumagai and Oba's correction (Phys. Rev. B 89, 195205), by our own code, with the static permittivity. Band edges are the perfect crystal's in the same functional, a hybrid's from a coarse mesh plus r²SCAN's change to a fine one, and they aren't shifted to the measured gap. As a check of the size, r²SCAN's lowest structures were relaxed again in the large cell. There is no spin–orbit coupling, dispersion term or vibrational energy. Each run's spin is collinear and fixed. Open shells with no net spin were tried only on dangling bonds in a covalent crystal, or where some moments had turned over by themselves. Holes on separate anions were mostly tried only with parallel spins, so their net spin is undecided.", "known_error": "Against 60 measured levels of pairs, most of them in Si and none a deep one in an oxide, this method's HSE06 missed by 0.09 eV on average and by at most 0.42, so close levels or spins may be in the wrong order, and 14 of the 60 came out metastable or at or beyond a band's edge. Against 18 measured binding energies HSE06 missed by 0.21 eV on average and by at most 0.74, nearly always binding too strongly. Other functionals' values weren't checked against measurements. Levels in wide-gap oxides and nitrides are probably less sure, since they move with the share of exact exchange. The large cell moved about 95% of r²SCAN's levels and bindings by 0.09 eV or less, though it tends to move a layered host's further. Searching 61 defects again, with three times the random moves, found a lower state in HSE06 for 5 of them, by 0.2 to 0.5 eV, and at 7 of 183 stable charges.", "definitions": "Each charge has the lowest sites, shape and spin that were found for it, so a level may join states on unlike sites. Levels are thermodynamic. Stable charges, structures and unlabelled values are HSE06's. A level at or just beyond an edge is of a localised state, and may lie inside the real gap, above all where HSE06's is too narrow. Another functional's values are for the same charges, from its own valence band, and may lie outside its own gap. They're left out where no such state was obtained in it, or its lowest isn't counted. A state isn't counted if a carrier has over 30% of its weight spread on the far half of the atoms, so shallow, hydrogen-like levels are missing, and such a donor or acceptor shows as charged across the gap. Nor is one in which the host breaks down at an extreme charge, by joining its anions with more holes than the parts bring or by further atoms leaving their sites, though most that have a milder charge's shape do count, as do most pairs with v_O at +2. Such states weren't searched in full. A state's energy is its cell's less the perfect cell's, with its electrons exchanged at the valence band's top and no reservoir for its atoms. Its nearest atoms are in Å from its middle. An atom's moment is the spin in its share of the cell, which can be a neighbour's dangling bond's. A small v is a vacancy.", "notes_with_values_in_HSE06_unless_they_name_another_method": [], "band_gap_eV": {"HSE06": 1.35, "r2SCAN": 1.03}, "stable_charges_in_HSE06": [-1], "charge_transition_levels": [], "states": [{"method": "HSE06, with r²SCAN's change to the finer mesh in its energy", "charge": -1, "stable_for_fermi_levels_eV": [0.0, 1.35], "net_spin_μB": 0, "structure": "One Be lies on a 4-fold site of In, with 4 P at 2.26 to 2.27 Å.", "energy_eV": {"HSE06": 5510.23}, "of_which_Kumagai_Oba_correction_eV": 0.139, "nearest_atoms": ["Be 0.00 0.00 0.00", "P -1.31 -1.30 1.30", "P 1.30 1.31 1.30", "P 1.30 -1.30 -1.31", "P -1.31 1.31 -1.31"]}], "search": {"charges_tried": [-3, -2, -1, 0, 1], "r2SCAN_relaxations_in_the_small_cell": 196, "r2SCAN_relaxations_in_the_main_cell": 9, "HSE06_relaxations": 1}, "host_crystal": {"lattice": "relaxed in r²SCAN", "primitive_cell_Å": ["2.9536 -2.9536 0.0000", "-2.9536 0.0000 -2.9536", "2.9536 2.9536 0.0000"], "atoms_Å": ["In 0.0000 0.0000 0.0000", "P 1.4768 -1.4768 -1.4768"], "static_permittivity_in_r2SCAN_xx_yy_zz": [12.7, 12.7, 12.7], "supercells": {"small": {"atoms": 64, "nearest_image_Å": 11.8}, "main": {"atoms": 216, "nearest_image_Å": 17.7, "matrix": [[-3, -6, -3], [-3, 0, 3], [-3, 0, -3]], "k_point": [0.23, -0.23, -0.25]}, "large": {"atoms": 512, "nearest_image_Å": 23.6}}}, "run_times": ["search of many r²SCAN relaxations, four at a time, in the small cell, 5 runs (64 atoms): 285 to 1,447 s each on 16 vCPUs (AMD EPYC).", "r²SCAN relaxation, in the main cell, 10 runs: 4 to 8 s each on one H100.", "HSE06 band edges, in the primitive cell (2 atoms): 10 s on 32 vCPUs (AMD EPYC).", "r²SCAN band edges, in the primitive cell, 2 runs (2 atoms): 5 to 24 s each on 32 vCPUs (AMD EPYC).", "HSE06 relaxation, in the main cell, 2 runs: 12 to 14 s each on one H100.", "r²SCAN single point, in the main cell on 2×2×2 k-points, 3 runs: 8 to 9 s each on one H100.", "r²SCAN single point, in the main cell: 4 s on one H100.", "r²SCAN relaxation, in the large cell, 2 runs: 12 to 15 s each on one H100."]}